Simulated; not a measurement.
{"formula": "Ga7AlSb8", "space_group": "F-43m", "property": "point defect", "of": {"defect": "Mg on Ga's site", "site": ["Ga", "24g", 0.0002, 0.25, 0.25]}, "method": {"name": "r²SCAN+rVV10 supercell at one k-point, searched from several starting structures in PBEsol, corrected for its size, and set against HSE06's band edges, with the energies of the states that are stable or nearly so from a larger supercell of 128 atoms", "program": "VASP 6.6.1, with our DFT code for the band edges and the permittivity, and pydefect 0.10.1 for the correction", "known_error": "Twenty-four acceptors' levels were 0.26 eV from measured ones on average, and mostly too deep; formation energies were 0.5 eV off for Schottky and Frenkel pairs, nearly all in halides, and a like calculation of neutral oxygen vacancies was 0.8 eV off; those tests had no larger supercell, with which 21 acceptors' error fell from 0.22 to 0.16 eV."}, "notes": ["Only the nearest neighbours are listed, so longer bonds may be left out. An element's sites are numbered in the order in which the structure lists them.", "The remaining notes are on the crystal's structure and ground state.", "Without spin–orbit coupling, a narrow gap in r²SCAN+rVV10 of a compound of Sb, Te, Hg or Tl can be too wide as well as too narrow.", "With spin–orbit coupling a gap in r²SCAN+rVV10 is usually too narrow, so it needn't be nearer the real one than the gap without."], "values": {"host_band_gap_eV": 0.93, "stable_charges": [0, -1], "transition_levels": [{"charges": "0/-1", "above_valence_band_eV": 0.02, "below_conduction_band_eV": 0.91, "kind": "shallow acceptor"}], "formation_energy_with_fermi_level_at_valence_band_top_eV": {"0": 0.8, "-1": 0.82}, "formation_energy_with_fermi_level_in_mid_gap_eV": 0.36, "growth_for_these_energies": {"favours_the_defect": "most", "chemical_potentials_from_elements_at_0_K_eV": {"Mg": -0.82, "Ga": -0.41}, "in_equilibrium_with": ["elemental Sb", "solid GaSb from the Materials Project", "solid Mg₃Sb₂ from the Materials Project"]}}, "structure": {"cell": {"a": 12.222}, "sites": [["Ga", "4a", 0, 0, 0], ["Ga", "24g", 0.0002, 0.25, 0.25], ["Al", "4b", 0.5, 0.5, 0.5], ["Sb", "16e", 0.3746, 0.3746, 0.3746], ["Sb", "16e", 0.875, 0.875, 0.875]], "relaxed_in": "r²SCAN+rVV10", "starting_structure": "an ordered model of a disordered alloy, made by putting other elements into a structure from the Materials Project or the Crystallography Open Database and relaxing it with the learned potential PET-OMat"}, "ground_state": {"method": "r²SCAN+rVV10", "program": "our DFT code", "energy_above_hull_meV_per_atom": 1, "magnetic_order": "none"}, "notes_on_the_results": {"notes": ["Charges from +1 to −1 were calculated, in a supercell of 64 atoms whose images lie 12.2 Å apart. There, at one mean-value k-point, away from Γ, VASP relaxed 19 defect structures with PBEsol, and then, with r²SCAN+rVV10, the best at each charge that the defect held. A relaxation stops, often at its first step in the second functional, once it is predicted to gain under 4 meV more in the first or 8 meV in the second, and that gain is counted. One that runs out of steps may have up to 50 meV left. The size correction (after Kumagai and Oba) uses a static permittivity of 15.6. Each of two sites of Ga had its own search through the charges. The numbers here are for the site Ga2, on which the defect costs least in r²SCAN+rVV10, to within 0.05 eV, at a charge of −1.", "Aligned by the mean electrostatic potential, HSE06's valence-band top lies 0.15 eV below r²SCAN+rVV10's, and its conduction-band bottom 0.22 eV above r²SCAN+rVV10's, whose gap is 0.56 eV with the supercell's settings. These values leave out spin–orbit coupling, which narrows the ground state's gap by 0.21 eV. Unless it is said below, a deep level stays put while those edges move, so its depth changes by that edge's shift.", "With r²SCAN+rVV10, VASP also relaxed the states that are stable or nearly so in a larger supercell, of 128 atoms whose images lie 17.3 Å apart, and corrected them likewise. That changed their energies by +0.04 eV at −1. The results include those changes, while the structures and any other state's energy are the first cell's. Counting from the valence-band top, the first cell alone gave (0/−1) shallow, about 0.019 eV from the valence-band top by a hydrogen-like model.", "The level (0/−1) is shallow: no deeper state of its hole was found by a search that began in PBEsol, and a hydrogen-like model with a calculated band mass of 0.34 free-electron masses binds it by roughly 0.019 eV.", "At a charge of −1, it has 4 Sb at 2.72 Å, where Ga had 4 Sb at 2.64 Å.", "These energies put the crystal 1 meV per atom above its competing phases of other formulas, which is within the functional's error, so it is taken as level with them, which narrows the chemical potentials' range or fixes them.", "The levels on the other site are only for information, and are from r²SCAN+rVV10's energies in the first supercell, counted from HSE06's valence-band top. On Ga1 it costs 0.02 eV more in mid-gap, and has (0/−1) shallow, about 0.019 eV from the valence-band top by a hydrogen-like model.", "With the Fermi level less than 0.11 eV below the conduction-band bottom its energy is below zero, so it would form until it had pushed the Fermi level back."]}, "run_times": {"this_property": ["Our DFT code, r²SCAN single point, 2 runs (16 atoms): 11 s (3×3×3 k-mesh) and 19 s (5×5×5 k-mesh) on 4 vCPUs (AMD EPYC).", "Our DFT code, r²SCAN single point with band energies (16 atoms, 4×4×4 k-mesh, bands at 32 k-points): 13 s on 16 vCPUs (AMD EPYC).", "Our DFT code, r²SCAN single point with band energies, 3 runs (16 atoms, 4×4×4 k-mesh): from 15 s (bands at 4 k-points) to 25 s (bands at 11 k-points) on 4 vCPUs (AMD EPYC), summing to 61 s.", "Our DFT code, HSE06 single point with band energies (16 atoms, 4×4×4 k-mesh, bands at 1 k-point): 1.8 min on 16 vCPUs (AMD EPYC).", "Our DFT code, r²SCAN DFPT Γ-point phonons, permittivity and Born charges with their ground state (16 atoms, 5×5×5 k-mesh, further k-points of its own for the field's response): 2.7 min on 16 vCPUs (AMD EPYC).", "pydefect, finite-size charge corrections, 18 runs: 2 to 3 s each on 4 vCPUs (Intel Xeon), summing to 48 s.", "Its runs, timed or not, include those on the perfect crystal, and any on an element, but not those behind its hull of competing phases."]}}